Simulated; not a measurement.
{"formula": "C9H13NO4", "space_group": "P2_1", "property": "relaxed structure and formation energy", "method": {"name": "r²SCAN+rVV10", "program": "dft", "known_error": "On molecular and organic crystals with hydrogen in our tests, none with a Hubbard U, it put 14 formation energies 0.1 eV per atom below their measured enthalpies, and made volumes 5% too small, on average. Its competing phases and elements may have used any of our builds. Put on one zero, their energies agreed within 0.13 meV per atom in nine of ten, but about one magnetic run in fifty ended in another state."}, "notes": ["The hull is built from a list of measured and predicted phases of these elements, in the same method. Most of those were relaxed by a learned potential and then loosely by DFT, which in a few left the potential's cell as it was.", "The formation energy leaves out zero-point energy, which matters with so much hydrogen.", "The cohesive energy is relative to free atoms, and not to free molecules.", "An organic compound can lie far above the hull and still keep, since its bonds change only over high barriers.", "The groups are judged by their atoms' distances, and leave out bonds to metals.", "A label such as C1 counts that element's sites, in the structure's order.", "The formation energy is relative to graphite, H₂ molecules, O₂ molecules and N₂ molecules.", "Our list of phases has no other structure of this formula, so none was compared.", "In a crystal of molecules, the gap in r²SCAN+rVV10 was typically 35 to 45% narrower than by G₀W₀ in our tests."], "values": {"formation_energy_eV_per_atom": -0.254, "energy_above_hull_meV_per_atom": 300, "cohesive_energy_eV_per_atom": 4.55, "band_gap_eV": 4.26, "gap_is_direct": true, "least_direct_gap_eV": 4.26, "density_g_per_cm3": 1.37, "volume_Å3_per_atom": 8.96, "magnetic_order": "none", "covalent_groups_of_non_metals_per_formula_unit": {"C9H13NO4": 1}, "dimensions_of_bonding": 0, "is_polar": true, "nearest_neighbours_Å": {"H–O": 0.98, "C–H": 1.08, "C–N": 1.27, "C–O": 1.35}, "neighbours": {"C1, C3 and C4": "1 H at 1.09 Å, 1 O at 1.42 to 1.47 Å and 2 C at 1.48 to 1.52 Å", "C2": "1 H at 1.09 Å and 2 C at 1.33 and 1.48 Å (C–C–C 122°)", "C5": "2 H at 1.08 and 1.09 Å (118° apart) and 1 C at 1.33 Å", "C6 and C9": "3 H at 1.09 Å and 1 C at 1.51 Å", "C7": "1 N at 1.27 Å, 1 O at 1.35 Å (N–C–O 125°) and 1 C at 1.51 Å", "C8": "2 O at 1.42 and 1.46 Å and 2 C at 1.51 Å", "H1, H2, H3, H4, H5, H6, H7, H8, H9, H10, H11 and H12": "1 C at 1.08 to 1.09 Å", "H13": "1 O at 0.98 Å, facing 1 O at 1.82 Å (O–H···O 167°)", "O1, O2 and O3": "2 C at 1.35 to 1.47 Å (107 to 109° apart)", "O4": "1 H at 0.98 Å and 1 N at 1.41 Å", "N": "1 C at 1.27 Å and 1 O at 1.41 Å (C–N–O 112°)"}, "lowest_mixture_of_other_formulas": [{"formula": "H2O", "space_group": "R-3", "share_of_atoms": 0.333, "formation_energy_eV_per_atom": -1.067, "structure_is_from": "the Materials Project"}, {"formula": "C", "share_of_atoms": 0.315}, {"formula": "NH3·H2O", "space_group": "Pbca", "share_of_atoms": 0.259, "formation_energy_eV_per_atom": -0.675}, {"formula": "CH4", "space_group": "I-43m", "share_of_atoms": 0.093, "formation_energy_eV_per_atom": -0.258, "structure_is_from": "the Materials Project"}], "energy_above_that_mixture_meV_per_atom": 300}, "structure": {"cell": {"a": 6.109, "b": 8.072, "c": 10.159, "beta": 105.14}, "sites": [["C", "2a", -0.0005, 0, 0.199], ["C", "2a", 0.0629, 0.7429, 0.6521], ["C", "2a", 0.0528, 0.682, 0.7883], ["C", "2a", 0.1136, 0.9946, 0.0826], ["C", "2a", 0.2317, 0.8381, 0.6361], ["C", "2a", 0.1996, 0.6532, 0.2642], ["C", "2a", 0.2116, 0.1671, 0.0882], ["C", "2a", 0.3025, 0.8231, 0.2614], ["C", "2a", 0.4523, 0.3327, 0.6587], ["H", "2a", -0.0003, 0.9666, -0.0166], ["H", "2a", 0.0198, 0.6537, 0.2101], ["H", "2a", 0.0761, 0.2072, 0.4338], ["H", "2a", 0.1501, 0.4215, 0.8164], ["H", "2a", 0.2097, 0.7116, 0.8654], ["H", "2a", 0.2345, 0.8837, 0.5363], ["H", "2a", 0.2168, 0.6146, 0.3694], ["H", "2a", 0.286, 0.5635, 0.2151], ["H", "2a", 0.3693, 0.873, 0.7232], ["H", "2a", 0.3523, 0.2447, 0.7003], ["H", "2a", 0.3876, 0.458, 0.6629], ["H", "2a", 0.4379, 0.3002, 0.5525], ["H", "2a", 0.4839, 0.8904, 1.0172], ["O", "2a", 0.1337, 0.2673, 0.172], ["O", "2a", 0.1793, 0.9474, 0.3109], ["O", "2a", 0.2808, 0.8684, 0.1191], ["O", "2a", 0.4161, 0.3762, 0.043], ["N", "2a", 0.35, 0.2094, 0.0198]], "relaxed_in": "r²SCAN+rVV10", "before_relaxation": {"source": "a measured one from the Crystallography Open Database", "space_group": "P2_1", "cell": {"a": 6.228, "b": 8.23, "c": 10.59, "beta": 105.26}, "sites": [["C", "2a", 0.007, 0, 0.1982], ["C", "2a", 0.0331, 0.7385, 0.6546], ["C", "2a", 0.0358, 0.6794, 0.7878], ["C", "2a", 0.1227, 0.9913, 0.0876], ["C", "2a", 0.1948, 0.8247, 0.632], ["C", "2a", 0.2048, 0.6575, 0.2588], ["C", "2a", 0.2175, 0.1591, 0.0897], ["C", "2a", 0.3044, 0.824, 0.2593], ["C", "2a", 0.4598, 0.3361, 0.661], ["H", "2a", 0.0173, 0.9669, 0.0033], ["H", "2a", 0.0558, 0.6575, 0.2031], ["H", "2a", 0.0881, 0.213, 0.415], ["H", "2a", 0.1288, 0.4343, 0.8188], ["H", "2a", 0.179, 0.7078, 0.8483], ["H", "2a", 0.1875, 0.8596, 0.5474], ["H", "2a", 0.2021, 0.6287, 0.3462], ["H", "2a", 0.293, 0.58, 0.2268], ["H", "2a", 0.3174, 0.8513, 0.7004], ["H", "2a", 0.3711, 0.2571, 0.691], ["H", "2a", 0.404, 0.443, 0.67], ["H", "2a", 0.4526, 0.3161, 0.5706], ["H", "2a", 0.4823, 0.8814, 0.9905], ["O", "2a", 0.1436, 0.2615, 0.1695], ["O", "2a", 0.178, 0.9423, 0.3063], ["O", "2a", 0.2862, 0.8686, 0.125], ["O", "2a", 0.4172, 0.3625, 0.0443], ["N", "2a", 0.353, 0.1983, 0.0241]]}}, "measured": ["Measured at an unlisted temperature: a = 6.228 Å, b = 8.230 Å, c = 10.590 Å and β = 105.26° (Zeitschrift für Kristallographie - New Crystal Structures 217, 403, 2002; COD 8100712). The relaxed volume is 7.7% smaller. In the measured cell, the relaxed fractional coordinates put every atom but H within 0.24 Å of its measured place, and every H within 0.38 Å. A measured place of H is often rough, above all where it was found with X-rays, which hardly see H and put it too near the atom that it is bonded to."], "notes_on_the_results": {"notes": ["DFT reaches this structure both by itself and after a learned potential has taken the relaxation's first steps. No distortion of lower symmetry was looked for, except any that an order of spins or orbitals brings, so the crystal may be unstable against one.", "Its volume ends 8% smaller than in the measured structure from which it began. The calculation leaves out thermal and zero-point expansion.", "The strongest bonds, judged by their lengths, form separate C₉H₁₃O₄N groups, and the shortest contact between those is H–O at 1.82 Å. Between atoms other than H it is O–O at 2.78 Å.", "No moments survive from a start with parallel spins.", "The band gap is direct, at the zone-boundary point k = (0, 0, 0.5). Here k is in the reciprocal axes of the conventional cell."]}, "run_times": {"relaxation_and_ground_state": ["The learned potential PET-MAD, first guess at the structure, which DFT may not use (54 atoms): 37 s on 4 vCPUs (Intel Xeon).", "r²SCAN+rVV10 single point, 2 runs (54 atoms, 24 k-points, spin-polarised): 16 to 19 s each on 16 vCPUs (AMD EPYC).", "r²SCAN+rVV10 relaxation, 4 runs (54 atoms): from 13 s (16 k-points, 5 steps) to 33 s (24 k-points, 15 steps) on 16 vCPUs (AMD EPYC), summing to 95 s.", "r²SCAN+rVV10 single point with band energies, 2 runs (54 atoms, 24 k-points): 13 s (bands at 18 k-points) and 33 s (bands at 81 k-points) on 16 vCPUs (AMD EPYC).", "Together these used 49 vCPU-minutes."]}}